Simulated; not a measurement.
{"title": "Ligand exchange on a hydrogen-ended face, on diamond(111), with one H on each top C atom: MoO₂Cl₂ binds at C–H and loses Cl as HCl", "sort": "ligand exchange on a hydrogen-ended face", "process": "Steps of this sort occur in a precursor's half-cycle of atomic layer deposition. These molecules and this surface are one of many combinations that were calculated for comparison, and need not be a working process.", "equation": "C–H* + MoO₂Cl₂ → C–MoO₂Cl* + HCl", "notation": "A star marks what is bound to the surface.", "surface": "diamond(111), with one H on each top C atom", "molecules": ["MoO₂Cl₂, dichlorodioxomolybdenum", "HCl, hydrogen chloride"], "series": [{"series": "on several surfaces: MoO₂Cl₂ binds at X–H and loses Cl as HCl", "what_changes": "the surface", "here": "diamond(111), with one H on each top C atom"}], "method": {"slab": "The slab was cut from the bulk crystal, with 3 bilayers and an H-capped back. The lowest bilayer and its H are held. The cell has r²SCAN+rVV10's own lattice constants. For this record DFT relaxed all but the 48 held atoms of the slab's 128 (C₉₆H₃₂), in a periodic cell of 10.06 by 10.06 Å at 120° (0.88 nm²) that is 25 Å high.", "dft": "Plane-wave PAW DFT in our DFT code, with a cutoff of 540 eV (around which the plane waves fade out), a 2×2 mesh of k-points shifted from Γ by 0.5 and 0.5 of a step, Gaussian smearing of 0.01 eV and a dipole correction. Each gas is one molecule in a box, at the same cutoff. Structures were converged on r²SCAN+rVV10's own forces, to 0.03 eV/Å unless a doubt says otherwise, by our optimiser, in which a learned potential only chooses the next point. Each energy is then a single point with a search for lower electronic states, magnetic ones included. The values in HSE06-D3(BJ), rev-vdW-DF2 and RPBE are such single points on r²SCAN+rVV10's structures, and not those methods' own minima or saddles. RPBE has no dispersion term, so can put a state that dispersion binds, as it does a large adsorbed molecule, far too high.", "search": "Paths were searched with the potential PET-MAD (PET-MAD-S 1.6, learned from r²SCAN without spin), with D3(BJ) added. From 2 choices of reacting atoms it relaxed 206 poses with the bonds half made, tried to climb from 18 of them to saddles, and drove the bonds from 20 other starts, and found 33 paths, repeats included. A second learned potential made 138 further searches for saddles and relaxed 200 poses of the adsorbed gas. 8 of the lowest paths were then tried in DFT. The record gives one that runs downhill from the gas if there is one, and otherwise the lowest, preferring those without side reactions. Each saddle has a negative curvature in DFT, and was followed down on both sides. A lower path, or another reaction altogether, may exist. Any barrier between the gas and the path's start wasn't searched for in DFT.", "clusters": "A value “on a cluster” is the slab's in HSE06-D3(BJ), plus the named method's less HSE06-D3(BJ)'s on C4H10Cl2MoO2, which is cut from each structure around the reacting atoms, with H on its 9 cut bonds. A gas is its own cluster. Those runs are our DFT code's, all-electron and scalar-relativistic, with the functionals in x2c-TZVPPall with added diffuse functions, and with no counterpoise correction. CCSD(T) is on restricted Hartree–Fock orbitals, with a frozen core and frozen natural orbitals, in x2c-TZVPPall, and MP2 adds the step to x2c-QZVPPall with diffuse functions, without extrapolating. Whatever the cluster leaves out, such as most of a molecule's binding by dispersion, stays the hybrid's. As a test of the cut, the change from r²SCAN+rVV10 to HSE06-D3(BJ) in the barrier differs by 0.12 eV between cluster and slab, or 3% of that value.", "zero_point_terms": "They are harmonic, from the vibrations of 10 atoms at and around the reacting bonds, with all the others held. Each is for r²SCAN+rVV10's own states, and needn't suit a method whose value is between others.", "warnings": "The optimiser's points go through the program's interface for dynamics, which can warn of a trajectory's energy whenever the search jumps to an unrelated structure. A real change of electronic state at a given structure shows against its single point, and is then listed as a doubt."}, "known_errors": ["This sort of step hasn't been checked against measurements. Where 17 of our saddles' energies from the gas were set against experiments, mostly for small molecules on silicon and metals, r²SCAN+rVV10 was off by 0.38 eV on average (70% of their mean size), and too low in 16. On the same structures the error was 0.30 eV (55%) in rev-vdW-DF2, 0.28 eV (51%) in RPBE.", "In 97 random steps of this kind, searched with one potential, a second search with twice the tries found a path more than 0.1 eV lower, or one with no barrier, in 16, where barriers averaged 0.9 eV. Three slower ones hadn't ended, and neither search can find a mechanism that wasn't among its routes.", "On our structures, mostly of non-metals, VASP's single points repeated 133 of r²SCAN+rVV10's barriers to 0.008 eV on average (1% of their mean size), and 159 reaction energies to 0.012 eV (1%). A finer k-mesh moved such values by under 0.01 eV on average (under 1%), and by 0.17 eV at most.", "Energies are electronic ones, extrapolated to no smearing, with no zero-point, thermal or entropy terms and no spin–orbit coupling. They hold for this slab and coverage, and the slab's size wasn't varied for this case."], "reacting_bonds": {"site_and_mechanism": "at a CH bonded to three C, with that group's own hydrogen", "bonds_to_form": ["H127–Cl133", "Mo129–C95"], "bonds_to_break": ["C95–H127"], "bonds_free_to_break_or_stay": ["Mo129–Cl133"]}, "outcome": "One saddle was found on the path.", "values": [{"quantity": "barrier", "definition": "The energy of the saddle less that of the path's start.", "eV": {"r²SCAN+rVV10": 3.64, "CCSD(T) on a cluster": null, "HSE06-D3(BJ)": 3.62, "rev-vdW-DF2": 3.52, "RPBE": 3.95, "ωB97M-V on a cluster": 3.84}, "agreement": "The slab's 3 methods with dispersion span 0.12 eV, or 3% of r²SCAN+rVV10's value.", "zero_point_term_to_add_eV": {"r²SCAN+rVV10": -0.19}}, {"quantity": "saddle's energy from the gas", "definition": "The energy of the saddle less that of the reactants apart. It's negative where the saddle lies below the gas's level.", "eV": {"r²SCAN+rVV10": 3.23, "CCSD(T) on a cluster": null, "HSE06-D3(BJ)": 3.22, "rev-vdW-DF2": 3.19, "RPBE": 4.05, "ωB97M-V on a cluster": 3.48}, "agreement": "The slab's 3 methods with dispersion agree on the sign, and span 0.04 eV, or 1% of r²SCAN+rVV10's value. RPBE, without dispersion, has the same sign as r²SCAN+rVV10.", "zero_point_term_to_add_eV": {"r²SCAN+rVV10": -0.18}}, {"quantity": "reverse barrier", "definition": "The energy of the saddle less that of the path's end.", "eV": {"r²SCAN+rVV10": 1.9, "CCSD(T) on a cluster": null, "HSE06-D3(BJ)": 2.15, "rev-vdW-DF2": 1.77, "RPBE": 1.66, "ωB97M-V on a cluster": 2.35}, "agreement": "The slab's 3 methods with dispersion span 0.38 eV, or 20% of r²SCAN+rVV10's value.", "zero_point_term_to_add_eV": {"r²SCAN+rVV10": -0.05}}, {"quantity": "largest rise", "definition": "Each method's own largest rise from one state to a later one, between the reactants and the products, among the states that it calculated. In r²SCAN+rVV10 it's from the path's start to the saddle.", "eV": {"r²SCAN+rVV10": 3.64, "CCSD(T) on a cluster": null, "HSE06-D3(BJ)": 3.62, "rev-vdW-DF2": 3.52, "RPBE": 4.05, "ωB97M-V on a cluster": 3.84}, "agreement": "The slab's 3 methods with dispersion span 0.12 eV, or 3% of r²SCAN+rVV10's value.", "zero_point_term_to_add_eV": {"r²SCAN+rVV10": -0.19}}, {"quantity": "adsorption energy", "definition": "The energy of the path's start less that of the reactants apart. It's negative where the gas binds, before it reacts. Only places near the reacting sites were searched.", "eV": {"r²SCAN+rVV10": -0.4, "CCSD(T) on a cluster": null, "HSE06-D3(BJ)": -0.4, "rev-vdW-DF2": -0.34, "RPBE": 0.09, "ωB97M-V on a cluster": -0.36}, "agreement": "The slab's 3 methods with dispersion agree on the sign, and span 0.06 eV, or 15% of r²SCAN+rVV10's value. RPBE, without dispersion, has the opposite sign to r²SCAN+rVV10.", "zero_point_term_to_add_eV": {"r²SCAN+rVV10": 0.0}}, {"quantity": "reaction energy", "definition": "The energy of the products apart less that of the reactants apart. It's negative where the step releases energy. The surface after was relaxed from this path's end, and may not be in its lowest form.", "eV": {"r²SCAN+rVV10": 1.65, "CCSD(T) on a cluster": null, "HSE06-D3(BJ)": 1.4, "rev-vdW-DF2": 1.7, "RPBE": 2.39, "ωB97M-V on a cluster": 1.4}, "agreement": "The slab's 3 methods with dispersion agree on the sign, and span 0.30 eV, or 18% of r²SCAN+rVV10's value. RPBE, without dispersion, has the same sign as r²SCAN+rVV10.", "zero_point_term_to_add_eV": {"r²SCAN+rVV10": -0.18}}, {"quantity": "reaction energy before anything leaves", "definition": "The energy of the path's end less that of the reactants apart.", "eV": {"r²SCAN+rVV10": 1.33, "CCSD(T) on a cluster": null, "HSE06-D3(BJ)": 1.07, "rev-vdW-DF2": 1.41, "RPBE": 2.39, "ωB97M-V on a cluster": 1.12}, "agreement": "The slab's 3 methods with dispersion agree on the sign, and span 0.34 eV, or 26% of r²SCAN+rVV10's value. RPBE, without dispersion, has the same sign as r²SCAN+rVV10.", "zero_point_term_to_add_eV": {"r²SCAN+rVV10": -0.14}}, {"quantity": "desorption energy of what leaves", "definition": "The energy of the products apart less that of the path's end. It includes the surface's relaxation afterwards, and no barrier to it was searched for.", "eV": {"r²SCAN+rVV10": 0.32, "CCSD(T) on a cluster": 0.28, "HSE06-D3(BJ)": 0.33, "rev-vdW-DF2": 0.28, "RPBE": 0.0, "ωB97M-V on a cluster": 0.28}, "agreement": "The slab's 3 methods with dispersion agree on the sign, and span 0.05 eV, or 16% of r²SCAN+rVV10's value.", "zero_point_term_to_add_eV": {"r²SCAN+rVV10": -0.04}}], "rate_constants": {"about": "log₁₀ of rates in s⁻¹ over one saddle at one site, by harmonic transition-state theory. Each takes its method's energies, and r²SCAN+rVV10's quantum vibrations of the atoms that the zero-point terms cover, with those under 50 cm⁻¹ raised to that. The spread is that of the methods with dispersion. It isn't the whole error, since tunnelling, other paths, anharmonic motion and the other atoms' entropy are left out. None is given where a barrier is too low for the theory, or from a molecule that the method binds by under 3kT. They haven't been checked against measurements, and aren't rates of growth or etching.", "tables": [{"of": "From the gas over the saddle. It's for a free site and an ideal gas at 1 Torr, and holds while adsorbed molecules mostly desorb again. None is given where they would mostly fill the site.", "rates": [{"celsius": 100, "log10_per_second": {"r²SCAN+rVV10": -40.8, "HSE06-D3(BJ)": -40.7, "rev-vdW-DF2": -40.2, "RPBE": -51.8, "ωB97M-V on a cluster": -44.1}, "spread_in_decades": 3.9}, {"celsius": 200, "log10_per_second": {"r²SCAN+rVV10": -31.8, "HSE06-D3(BJ)": -31.7, "rev-vdW-DF2": -31.4, "RPBE": -40.5, "ωB97M-V on a cluster": -34.4}, "spread_in_decades": 3.0}, {"celsius": 300, "log10_per_second": {"r²SCAN+rVV10": -25.9, "HSE06-D3(BJ)": -25.8, "rev-vdW-DF2": -25.5, "RPBE": -33.1, "ωB97M-V on a cluster": -28.1}, "spread_in_decades": 2.6}, {"celsius": 400, "log10_per_second": {"r²SCAN+rVV10": -21.7, "HSE06-D3(BJ)": -21.7, "rev-vdW-DF2": -21.4, "RPBE": -27.8, "ωB97M-V on a cluster": -23.6}, "spread_in_decades": 2.2}]}, {"of": "From the path's start over the saddle. The molecule can desorb instead, so this doesn't rank gases by how readily they react.", "rates": [{"celsius": 100, "log10_per_second": {"r²SCAN+rVV10": -34.2, "HSE06-D3(BJ)": -33.9, "rev-vdW-DF2": -32.6, "RPBE": null, "ωB97M-V on a cluster": -36.9}, "spread_in_decades": 4.3}, {"celsius": 200, "log10_per_second": {"r²SCAN+rVV10": -24.2, "HSE06-D3(BJ)": -24.0, "rev-vdW-DF2": -23.0, "RPBE": null, "ωB97M-V on a cluster": -26.4}, "spread_in_decades": 3.4}, {"celsius": 300, "log10_per_second": {"r²SCAN+rVV10": -17.7, "HSE06-D3(BJ)": -17.6, "rev-vdW-DF2": -16.7, "RPBE": null, "ωB97M-V on a cluster": -19.5}, "spread_in_decades": 2.8}, {"celsius": 400, "log10_per_second": {"r²SCAN+rVV10": -13.1, "HSE06-D3(BJ)": -13.0, "rev-vdW-DF2": -12.3, "RPBE": null, "ωB97M-V on a cluster": -14.7}, "spread_in_decades": 2.4}]}, {"of": "Backwards from the path's end over the saddle. The molecule can desorb instead, so this doesn't rank gases by how readily they react.", "rates": [{"celsius": 100, "log10_per_second": {"r²SCAN+rVV10": -12.6, "HSE06-D3(BJ)": -16.1, "rev-vdW-DF2": -11.0, "RPBE": null, "ωB97M-V on a cluster": -18.8}, "spread_in_decades": 7.8}, {"celsius": 200, "log10_per_second": {"r²SCAN+rVV10": -7.3, "HSE06-D3(BJ)": -10.1, "rev-vdW-DF2": -6.0, "RPBE": null, "ωB97M-V on a cluster": -12.2}, "spread_in_decades": 6.2}, {"celsius": 300, "log10_per_second": {"r²SCAN+rVV10": -3.9, "HSE06-D3(BJ)": -6.1, "rev-vdW-DF2": -2.8, "RPBE": null, "ωB97M-V on a cluster": -7.9}, "spread_in_decades": 5.1}, {"celsius": 400, "log10_per_second": {"r²SCAN+rVV10": -1.5, "HSE06-D3(BJ)": -3.4, "rev-vdW-DF2": -0.5, "RPBE": null, "ωB97M-V on a cluster": -4.9}, "spread_in_decades": 4.4}]}]}, "notes": ["A separate search over sites and conformers found no product of this equation alone that lies more than 0.05 eV below this path's.", "CCSD(T) on a cluster gave no energy for the arriving gas and the saddle. Its T₁ diagnostic of 0.025 is too large for one reference to be trusted.", "HSE06-D3(BJ)'s values, and those on a cluster that build on them, are less sure, since the program warned of the path's start (gap may close, unstable filling)."], "states": {"about": "All of these are r²SCAN+rVV10's, unless a key names another method. An atom's number is its place in the cell, and a bonded neighbour is any atom within about 1.3 times the sum of the covalent radii, which at a saddle can be a mere contact. Energies count from the surface before the step, with any arriving gas far away. An imaginary wavenumber is from DFT's curvature along a direction that the optimiser's model gave, so its size is a lower limit. Stiff vibrations are the harmonic ones above 1300 cm⁻¹, of the atoms around the reacting bonds alone. A slab's gap and edges are those of the whole thin slab at its k-points, surface states and underside included, so they aren't the material's own. Those points omit Γ, so they can overstate even the slab's gap, and serve only to compare states. Where a molecule has no bound empty level, its LUMO is a state of its box. The dipole is the whole cell's, and is positive where its positive end is on top.", "in_order": [{"state": "the surface before the step", "is": "a minimum", "lengths_Å": {"C95–H127": 1.1}, "stiff_vibrations_per_cm": [1313, 1316, 2925], "bonded_neighbours_Å": {"C95": "H127 1.10, C75 1.53, C74 1.53, C79 1.53", "H127": "C95 1.10"}, "bader_charges_e": {"C95": 0.02, "H127": -0.04}, "gap_eV": {"r²SCAN+rVV10": 3.38, "HSE06-D3(BJ)": 3.79}, "band_edges_from_the_vacuum_eV": {"r²SCAN+rVV10": {"highest_filled": -3.97, "lowest_empty": -0.59}, "HSE06-D3(BJ)": {"highest_filled": -4.4, "lowest_empty": -0.61}}, "dipole_e_Å": -0.02}, {"state": "the arriving gas", "is": "a molecule of MoO₂Cl₂", "lengths_Å": {"Mo129–Cl133": 2.25}, "bonded_neighbours_Å": {"Mo129": "O130 1.68, O131 1.68, Cl133 2.25, Cl132 2.25", "Cl133": "Mo129 2.25"}, "bader_charges_e": {"Mo129": 2.46, "Cl133": -0.48}, "homo_lumo_gap_eV": {"r²SCAN+rVV10": 4.18, "HSE06-D3(BJ)": 5.28}}, {"state": "the path's start", "is": "a minimum", "energy_eV": -0.4, "lengths_Å": {"H127–Cl133": 3.01, "Mo129–C95": 4.35, "C95–H127": 1.1, "Mo129–Cl133": 2.26}, "stiff_vibrations_per_cm": [1306, 1310, 2943], "bonded_neighbours_Å": {"C95": "H127 1.10, C75 1.53, C74 1.53, C79 1.53", "H127": "C95 1.10", "Mo129": "O131 1.68, O130 1.68, Cl132 2.25, Cl133 2.26", "Cl133": "Mo129 2.26"}, "bader_charges_e": {"C95": 0.02, "H127": -0.04, "Mo129": 2.42, "Cl133": -0.52, "sum over the atoms from the gas": -0.19}, "gap_eV": {"r²SCAN+rVV10": 0.01, "HSE06-D3(BJ)": 0.02}, "dipole_e_Å": -0.3}, {"state": "the saddle", "is": "a saddle", "energy_eV": 3.23, "lengths_Å": {"H127–Cl133": 1.37, "Mo129–C95": 3.19, "C95–H127": 2.63, "Mo129–Cl133": 2.82}, "angles_deg": {"C95–H127–Cl133": 175, "Mo129–Cl133–H127": 50, "H127–C95–Mo129": 43, "Cl133–Mo129–C95": 83}, "imaginary_wavenumber_per_cm": 104, "stiff_vibrations_per_cm": [1892], "bonded_neighbours_Å": {"C95": "C74 1.51, C79 1.51, C75 1.51", "H127": "Cl133 1.37", "Mo129": "O130 1.68, O131 1.69, Cl132 2.28, Cl133 2.82", "Cl133": "H127 1.37, Mo129 2.82"}, "bader_charges_e": {"C95": -0.16, "H127": 0.22, "Mo129": 2.08, "Cl133": -0.35}, "gap_eV": {"r²SCAN+rVV10": 1.06, "HSE06-D3(BJ)": 1.8}, "dipole_e_Å": -0.71}, {"state": "the path's end", "is": "a minimum", "energy_eV": 1.33, "lengths_Å": {"H127–Cl133": 1.3, "Mo129–C95": 2.24, "C95–H127": 4.58, "Mo129–Cl133": 4.42}, "stiff_vibrations_per_cm": [2691], "bonded_neighbours_Å": {"C95": "C79 1.54, C75 1.54, C74 1.55, Mo129 2.24", "H127": "Cl133 1.30", "Mo129": "O131 1.68, O130 1.70, C95 2.24, Cl132 2.28", "Cl133": "H127 1.30"}, "bader_charges_e": {"C95": -0.33, "H127": 0.36, "Mo129": 2.32, "Cl133": -0.38}, "gap_eV": {"r²SCAN+rVV10": 0.63, "HSE06-D3(BJ)": 1.45}, "dipole_e_Å": -0.6}, {"state": "the surface after the step", "is": "a minimum", "lengths_Å": {"Mo129–C95": 2.25}, "bonded_neighbours_Å": {"C95": "C75 1.54, C79 1.54, C74 1.54, Mo129 2.25", "Mo129": "O131 1.68, O130 1.68, C95 2.25, Cl132 2.29"}, "bader_charges_e": {"C95": -0.33, "Mo129": 2.31}, "gap_eV": {"r²SCAN+rVV10": 0.79, "HSE06-D3(BJ)": 1.62}, "band_edges_from_the_vacuum_eV": {"r²SCAN+rVV10": {"highest_filled": -4.97, "lowest_empty": -4.18}, "HSE06-D3(BJ)": {"highest_filled": -5.45, "lowest_empty": -3.83}}, "dipole_e_Å": -0.51}, {"state": "the leaving gas", "is": "a molecule of HCl", "lengths_Å": {"H127–Cl133": 1.28}, "stiff_vibrations_per_cm": [2972], "bonded_neighbours_Å": {"H127": "Cl133 1.28", "Cl133": "H127 1.28"}, "bader_charges_e": {"H127": 0.29, "Cl133": -0.29}, "homo_lumo_gap_eV": {"r²SCAN+rVV10": 7.77, "HSE06-D3(BJ)": 8.29}}]}, "structures": {"about": "Positions in Å of the reacting groups and the atoms that hold them, with the vacuum along +z. The slab is periodic in its plane, so two bonded atoms may be printed a cell apart. The minima and saddles are r²SCAN+rVV10's.", "the path's start": "C74 1.26 -0.73 11.21; C75 0.00 1.45 11.21; C79 2.52 1.45 11.21; C95 1.26 0.73 11.70; H127 1.26 0.73 12.80; Mo129 1.75 -0.51 15.84; O130 1.02 -1.82 15.07; O131 3.23 -0.22 15.10; Cl132 2.07 -0.98 18.02; Cl133 0.42 1.31 15.63", "the saddle": "C74 1.26 -0.72 11.26; C75 0.00 1.45 11.26; C79 2.51 1.45 11.25; C95 1.26 0.73 11.67; H127 0.05 1.46 13.88; Mo129 1.68 0.32 14.81; O130 0.70 -1.02 15.04; O131 3.23 -0.25 14.47; Cl132 2.11 1.56 16.67; Cl133 -0.65 1.89 14.97", "the path's end": "C74 1.26 -0.73 11.25; C75 -0.01 1.45 11.23; C79 2.52 1.45 11.23; C95 1.26 0.74 11.75; H127 -1.74 0.68 15.21; Mo129 1.26 0.96 13.98; O130 -0.10 0.12 14.54; O131 2.60 0.10 14.51; Cl132 1.28 2.95 15.10; Cl133 -2.88 1.23 15.50"}, "run_times": ["search for the step's paths with the learned potential PET-MAD and D3(BJ) (133 atoms): 5,716 s on 16 vCPUs (AMD EPYC).", "first guesses at the step's saddles with the learned potential PET-MAD and D3(BJ) (133 atoms): 449 s on 16 vCPUs (AMD EPYC).", "searches for saddles and their ends with a learned potential, and not DFT, 3 runs (133 atoms): 22 to 272 s each on one shared H100.", "turning groups about their bonds, with no energies: 2 s on 4 vCPUs (AMD EPYC).", "relaxations with a learned potential, and not DFT, 2 runs (131 to 133 atoms): 18 to 28 s each on one shared H100.", "checks of the proposed structures with the learned potential PET-MAD and D3(BJ), 2 runs (133 atoms): 48 to 132 s each on 8 vCPUs (AMD EPYC).", "r²SCAN+rVV10 relaxation in our DFT code, with the learned potential PET-MAD choosing the steps, 8 runs (128 to 133 atoms): 35 to 67 s each on 16 vCPUs (AMD EPYC, Intel Xeon).", "r²SCAN+rVV10 single point in our DFT code, with a search for lower electronic states, 11 runs (128 to 133 atoms): 58 to 612 s each on 16 vCPUs (AMD EPYC, Intel Xeon).", "r²SCAN+rVV10 relaxation of a molecule in our DFT code, with the learned potential PET-MAD choosing the steps, 2 runs (2 to 5 atoms): 10 to 17 s each on 8 vCPUs (AMD EPYC).", "r²SCAN+rVV10 single point of a molecule in our DFT code, with a search for lower electronic states, 2 runs (2 to 5 atoms): 14 to 25 s each on 8 vCPUs (AMD EPYC).", "r²SCAN+rVV10 search for saddles and their ends in our DFT code, with the learned potential PET-MAD choosing the steps (133 atoms): 1,852 s on 16 vCPUs (AMD EPYC).", "search for the lowest product with the learned potential PET-MAD and D3(BJ) (133 atoms): 447 s on 16 vCPUs (AMD EPYC).", "rev-vdW-DF2 single point of a molecule in our DFT code, with a search for lower electronic states, 2 runs (2 to 5 atoms): 11 to 18 s each on 8 vCPUs (AMD EPYC).", "RPBE single point of a molecule in our DFT code, with a search for lower electronic states, 2 runs (2 to 5 atoms): 5 to 9 s each on 8 vCPUs (AMD EPYC).", "HSE06-D3(BJ) single point of a molecule in our DFT code, with a search for lower electronic states, 2 runs (2 to 5 atoms): 10 to 19 s each on 8 vCPUs (AMD EPYC).", "rev-vdW-DF2 single point in our DFT code, with a search for lower electronic states (128 atoms): 89 s on 16 vCPUs (AMD EPYC).", "RPBE single point in our DFT code, with a search for lower electronic states (128 atoms): 45 s on 16 vCPUs (AMD EPYC).", "HSE06-D3(BJ) single point in our DFT code, with a search for lower electronic states (128 atoms): 14 s on one H200.", "rev-vdW-DF2 single points on 4 structures in our DFT code, with a search for lower electronic states (133 atoms): 329 s on 16 vCPUs (AMD EPYC).", "RPBE single points on 4 structures in our DFT code, with a search for lower electronic states (133 atoms): 441 s on 16 vCPUs (AMD EPYC).", "HSE06-D3(BJ) single points on 4 structures in our DFT code, with a search for lower electronic states (133 atoms): 95 s on one H200.", "r²SCAN+rVV10 force constants by finite differences in our DFT code, 5 runs (128 to 133 atoms): 238 to 1,308 s each on 16 vCPUs (AMD EPYC, Intel Xeon).", "r²SCAN+rVV10 force constants by finite differences in our DFT code, 2 runs (2 to 5 atoms): 22 to 70 s each on 8 vCPUs (AMD EPYC).", "single points of a molecule or a capped cluster in HSE06-D3(BJ), ωB97M-V, r²SCAN+rVV10, in a triple-zeta basis, in our DFT code, 7 runs (2 to 19 atoms): 3 to 20 s each on 8 vCPUs (AMD EPYC).", "CCSD(T) of a molecule or a capped cluster in a triple-zeta basis, with MP2 in a quadruple-zeta one, in our DFT code, 2 runs (2 to 14 atoms): 3 to 26 s each on 8 vCPUs (AMD EPYC).", "CCSD(T) of a molecule or a capped cluster in a triple-zeta basis, with MP2 in a quadruple-zeta one, in our DFT code, 2 runs (5 to 17 atoms): 16 to 112 s each on 16 vCPUs (AMD EPYC).", "CCSD(T) of a molecule or a capped cluster in a triple-zeta basis, with MP2 in a quadruple-zeta one, in our DFT code, 3 runs (19 atoms): 65 to 149 s each on 32 vCPUs (AMD EPYC)."]}